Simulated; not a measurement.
{"formula": "AgAsS", "space_group": "Pnma", "property": "orbital make-up of the electronic states", "method": {"name": "r²SCAN, with Löwdin's projections of the states", "program": "our DFT code", "known_error": "In our tests on 61 crystals, our DFT code and VASP agreed within 0.05 eV on a centre and 1 point on a share nine times in ten, but another choice of orbitals often changes a share by 10 to 60% of itself, and typically moves a centre by 0.1 eV, or by 0.3 for an early metal's d and 0.7 for a metal's p."}, "notes": ["Our DFT code projects the states on free atoms' orbitals, made orthogonal by Löwdin's method, and our own script averages over energy, so counts and shares are approximate.", "A shell's centre is the mean energy of the middle 80% of its filled states, over all its element's atoms, and its marks are the means around their 10% and 90% points. Its count includes its share of the bonds, so a formally empty shell has one too.", "Energies are from the valence-band top, and states are counted down to −12 eV, or −17 for As 4s, As 4p and S 3p. A shell may have gaps between its marks, so its centre is a mean and needn't be a level. Weight in a distant band can pull a mark far out, and the centre too.", "The shares of the highest filled and the lowest empty state are means over any states that are degenerate with them. Those within 0.3 eV can differ, since a flatter band nearby can outweigh that state.", "The rest of the states lies in shells that aren't named, such as most elements' outer s, or in no orbital, as between the atoms. Most metals' empty p shells aren't projected on, so their neighbours' counts and shares take in part of that weight.", "The remaining notes are on the crystal's structure and ground state.", "r²SCAN puts Cu's and Ag's filled d levels too high, so such a compound's gap is typically 0.6 to 1.1 eV too narrow, and can close."], "values": {"filled_shells": {"Ag 4d": {"electrons_per_atom": 9.8, "centre_eV": -4.19, "lower_mark_eV": -5.4, "upper_mark_eV": -2.4}, "As 4s": {"electrons_per_atom": 1.7, "centre_eV": -11.71, "lower_mark_eV": -15.3, "upper_mark_eV": -5.3}, "As 4p": {"electrons_per_atom": 3.1, "centre_eV": null, "lower_mark_eV": null, "upper_mark_eV": -1.6}, "S 3p": {"electrons_per_atom": 4.7, "centre_eV": -3.87, "lower_mark_eV": -6.5, "upper_mark_eV": -1.2}}, "shares_within_0.3_eV_of_the_valence_band_top_percent": {"S 3p": 62, "Ag 4d": 20, "As 4p": 15, "the rest": 3}, "shares_within_0.3_eV_of_the_conduction_band_bottom_percent": {"As 4p": 61, "As 4s": 11, "S 3p": 11, "Ag 4d": 3, "the rest": 13}, "shares_of_the_highest_filled_state_percent": {"S 3p": 66, "Ag 4d": 20, "As 4p": 13, "the rest": 1}, "shares_of_the_lowest_empty_state_percent": {"As 4p": 63, "As 4s": 15, "S 3p": 8, "Ag 4d": 2, "the rest": 12}}, "structure": {"cell": {"a": 12.024, "b": 3.862, "c": 6.052}, "sites": [["Ag", "4c", 0.165, 0.25, 0.0661], ["As", "4c", 0.0105, 0.25, 0.3649], ["S", "4c", 0.343, 0.25, 0.2902]], "relaxed_in": "r²SCAN", "starting_structure": "a calculated one from the Materials Project"}, "ground_state": {"method": "r²SCAN", "program": "our DFT code", "energy_above_hull_meV_per_atom": 17, "magnetic_order": "none"}, "notes_on_the_results": {"notes": ["Part of As 4p lies far down, among the s bands, which pull its lower mark down to −10.0 eV, and can pull its centre too, which comes out at −4.65 eV, so neither is given as a value."]}, "run_times": {"this_property": ["Our DFT code, r²SCAN single point with density of states (12 atoms, 120 k-points, 630-point k-mesh for the density of states): 21 s on 16 vCPUs (AMD EPYC)."]}}